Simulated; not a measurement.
{"formula": "TiIrAs", "space_group": "F-43m", "property": "Seebeck coefficient against doping and temperature", "of": {"carriers": "holes"}, "method": {"name": "Boltzmann equation at a constant relaxation time, on HSE06's bands with spin–orbit coupling, as our own script fitted them to its levels and r²SCAN's", "program": "The DFT code and BoltzTraP2 26.3.1", "known_error": "In our tests on 16 doped crystals with gaps under 1 eV in r²SCAN, it missed 66 measured coefficients by 20 μV/K in the median, and nine in ten by under 70."}, "notes": ["BoltzTraP2 interpolated the bands from 104 k-points that symmetry leaves distinct, and misses further points near the edges by about 1 meV.", "Each mass is that of one parabolic band with as many holes and the same conductivity or Seebeck coefficient.", "While one sign of carrier conducts, the coefficient depends on how the relaxation time changes with energy, and not on its length. The second set of values has scattering in proportion to the density of states, which in doped crystals missed measurements by more, nearly always falling short, and sometimes had the wrong sign.", "Doping only moves the Fermi level in the static crystal's bands, which is crude at 10²¹ per cm³. Phonon drag and polarons are left out, and whether the crystal can be so doped or so heated isn't calculated.", "The remaining notes are on the crystal's structure and ground state.", "The gap in r²SCAN is typically 20 to 30% too narrow, by our tests.", "With spin–orbit coupling a gap in r²SCAN is usually too narrow, so it needn't be nearer the real one than the gap without."], "structure": {"cell": {"a": 5.901}, "sites": [["Ti", "4a", 0, 0, 0], ["Ir", "4c", 0.25, 0.25, 0.25], ["As", "4b", 0.5, 0.5, 0.5]], "relaxed_in": "r²SCAN", "starting_structure": "a calculated one from the Open Quantum Materials Database"}, "values": {"net_doping_per_cm3": [1e+18, 1e+19, 1e+20, 1e+21], "seebeck_coefficient_microvolt_per_K": {"300 K": [526, 330, 153, 55], "600 K": [635, 437, 248, 112], "900 K": [713, 516, 323, 167]}, "seebeck_coefficient_with_scattering_by_density_of_states_microvolt_per_K": {"300 K": [464, 270, 100, 18], "600 K": [559, 362, 174, 41], "900 K": [617, 422, 229, 72]}, "conductivity_over_relaxation_time_1e18_per_ohm_m_s": {"300 K": [0.036, 0.36, 3.5, 28], "600 K": [0.033, 0.33, 3.2, 27], "900 K": [0.03, 0.29, 2.9, 26]}, "undoped_seebeck_coefficient_microvolt_per_K": {"900 K": -182}, "undoped_seebeck_coefficient_with_scattering_by_density_of_states_microvolt_per_K": {"900 K": -636}, "undoped_conductivity_over_relaxation_time_1e18_per_ohm_m_s": {"900 K": 0.001}, "undoped_carriers_of_each_sign_per_cm3": {"900 K": 1.4e+16}, "fermi_level_below_the_valence_band_top_eV": {"300 K": [-0.09, -0.03, 0.05, 0.22], "600 K": [-0.25, -0.13, 0.0, 0.2], "900 K": [-0.43, -0.25, -0.06, 0.17]}, "conductivity_mass_in_electron_masses": {"300 K": [0.78, 0.78, 0.81, 1.0], "600 K": [0.86, 0.87, 0.89, 1.0], "900 K": [0.95, 0.96, 0.97, 1.1]}, "seebeck_mass_in_electron_masses": {"300 K": [1.3, 1.3, 1.4, 1.9], "600 K": [1.5, 1.5, 1.6, 2.1], "900 K": [1.8, 1.8, 1.9, 2.4]}, "highest_power_factor_over_relaxation_time_1e10_W_per_m_K2_s": {"300 K": 8.6, "600 K": 35, "900 K": 73}, "doping_at_that_power_factor_per_cm3": {"300 K": 1e+21, "600 K": 1e+21, "900 K": 1e+21}, "seebeck_coefficient_at_that_power_factor_microvolt_per_K": {"300 K": 55, "600 K": 112, "900 K": 167}, "with_a_coefficient_of_at_least_100_microvolt_per_K": {"highest_power_factor_over_relaxation_time_1e10_W_per_m_K2_s": {"300 K": 8.3}, "doping_at_that_power_factor_per_cm3": {"300 K": 2e+20}, "seebeck_coefficient_at_that_power_factor_microvolt_per_K": {"300 K": 120}}, "gap_of_these_bands_eV": 1.42}, "ground_state": {"method": "r²SCAN", "program": "dft", "energy_above_hull_meV_per_atom": 0, "magnetic_order": "none"}, "notes_on_the_results": {"notes": ["The bands are r²SCAN's, corrected by a fit to HSE06's own levels at 78 k-points. Near the edges the fit misses a point that is left out of it by about 8 meV, on average.", "The bands have a gap of 1.42 eV, against a gap of 0.98 eV in r²SCAN with spin–orbit coupling.", "Within 0.3 eV of their top, the valence bands have maxima at Γ (one valley, shared by 2 bands).", "The undoped values hang on the gap, and the coefficient above all on the assumption that electrons and holes have the same relaxation time. At 900 K they hold only for a perfect crystal, since a real one's defects can outnumber so few carriers. At 300 and 600 K the gap is too wide for the sums to give them.", "The highest power factor is sought among the dopings of 10¹⁷ to 10²¹ per cm³ that give the coefficient the carriers' own sign, and leave the Fermi level within 0.5 eV of the gap. At 300, 600 and 900 K it is still rising at one of those limits. At 300 K its coefficient is under 100 μV/K in size, so the carriers' own conduction of heat would leave a poor thermoelectric."]}, "run_times": {"this_property": ["r²SCAN+SOC single point with band energies, 6 runs (3 atoms, 6×6×6 k-mesh): from 6 s (bands at 17 k-points) to 15 s (bands at 114 k-points) on 4 vCPUs (AMD EPYC), summing to 50 s.", "Gaussian-process model of a hybrid's correction to the bands, 4 runs: 1 to 2 s each on 4 vCPUs (Intel Xeon), summing to 5 s.", "HSE06+SOC single point with band energies, 3 runs (3 atoms, 5×5×5 k-mesh, light settings): from 24 s to 29 s (both of those: bands at 20 k-points) on 16 vCPUs (AMD EPYC), summing to 80 s.", "BoltzTraP2, band interpolation and Boltzmann transport (3 atoms, 10 bands, 104 irreducible k-points): 12 s on 4 vCPUs (Intel Xeon).", "BoltzTraP2, band interpolation and search for valleys (3 atoms, 10 bands, 104 irreducible k-points): 5 s on 4 vCPUs (Intel Xeon).", "Together these used 26 vCPU-minutes."]}}